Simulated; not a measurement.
{"molecule": "Nb(OEt)", "what": "The cross section and rate for the ionisation of ethoxoniobium by electrons, with its polarisability, in the gas", "formula": "C2H5NbO", "ligands": {"OEt": "ethoxo"}, "about": "Each species is calculated as one molecule in vacuum, in its lowest form found. Molecules are chosen to fill series, and some have never been made.", "series": ["The ions of M(OEt), in the gas", "The ions of NbX, in the gas", "The ions of Nb(OEt)ₙ, in the gas"], "method": {"structure": "The lowest form found of the neutral, a quintet, from starts that the learned potential OrbMol-v2 proposed. It was relaxed in ωB97X-D3(BJ), in PySCF.", "cross_section": "The binary-encounter-Bethe (BEB) model of Kim and Rudd (Phys. Rev. A 50, 3954), a formula with no fitted constant, on the binding and kinetic energies of Hartree–Fock orbitals from PySCF 2.15.1. Those are in def2-TZVP. The level with the largest share (72%) of the orbital that ωB97X-D3(BJ)'s ion lacks is moved to ωB97M-V's vertical ionisation energy, as is any that lies above that, and the others keep Hartree–Fock's energies, which are often too deep. The rates depend strongly on those levels, so they're rougher than the peak. It's the total over all the ions that a collision gives, but leaves out excitation followed by autoionisation. Orbitals of like energies are listed together. Atoms beyond Ne have that basis uncontracted, and SBKJC core potentials, after Huo and Kim (Chem. Phys. Lett. 319, 576). Ionisation from those cores is left out.", "on_G₀W₀'s_levels": "The same sum, on ωB97X-D3(BJ)'s orbitals in that basis, with their binding energies from PySCF's G₀W₀ (density-fitted, by analytic continuation), and with no level moved. Each estimates a band of the photoelectron spectrum, without spin–orbit coupling, though beyond about 20 eV a real band often breaks up into satellites. Levels that DFT puts deeper than 40 eV only keep DFT's energies, and are marked so. A level's make-up is Löwdin's, in the free atoms' orbitals. Each spin has levels of its own, which only roughly stand for the ion's multiplets.", "dipole_and_polarisability": "ωB97M-V without its VV10 term, in PySCF, with all electrons in x2c-TZVPPall and diffuse functions. The polarisability is the electronic part alone, from the dipole in small static fields."}, "checks_against_measurements": ["On 1 measured peak cross section of a transition metal's compound, BEB on Hartree–Fock's levels is off by 0.30 Å² (2.0%), but that is too few to judge. BEB on G₀W₀'s levels is off by 9.7%.", "The rates, and the cross sections away from the peak, aren't checked.", "On 23 measured first photoelectron bands of transition metals' compounds (mostly closed shells), G₀W₀ is off by a mean of 0.25 eV (2.6%) and at most 0.7 eV, which passes the limit of 5% that was set beforehand. Their deeper levels aren't checked.", "On 16 measured polarisabilities (of hydrides, halides, three metallocenes and OsO4), ωB97M-V is off by a mean of 0.31 Å³ (3.6%), which passes the limit of 6% that was set beforehand, as do its trends. It had no case like this one, so this counts as unchecked."], "vertical_ionisation_energy_eV": {"ωB97M-V": 6.4, "PBE0-D3(BJ)": 6.54, "r²SCAN-D4": 6.56, "B2GP-PLYP-D3(BJ)": 6.4, "CCSD(T)": 6.48}, "Hartree–Fock_orbitals_[binding_eV,kinetic_eV,electrons]": [[6.7, 12.5, 1, "moved to the ionisation energy"], [8.4, 46.5, 1], [8.8, 43.9, 2], [11.5, 49.9, 1], [11.9, 49.3, 3], [14.2, 34.0, 4], [15.3, 43.2, 2], [16.9, 39.8, 2], [17.4, 31.5, 2], [22.3, 39.6, 2], [27.0, 40.5, 2], [34.9, 69.9, 2], [41.5, 46.3, 2], [43.6, 45.5, 1], [47.0, 44.6, 3], [71.9, 31.0, 1], [75.6, 30.3, 1], [305.8, 436.0, 4], [558.4, 794.4, 2]], "BEB_cross_section_Å²": {"8 eV": 0.531, "10 eV": 1.41, "12 eV": 2.33, "15 eV": 3.86, "20 eV": 6.46, "30 eV": 9.86, "50 eV": 12.4, "70 eV": 12.9, "100 eV": 12.4, "200 eV": 9.82, "500 eV": 5.78, "1000 eV": 3.51}, "its_peak": {"eV": 70, "Å²": 12.9}, "BEB_rate_coefficient_for_Maxwellian_electrons_m³_per_s": {"kT = 2 eV": {"value": 1.6e-15, "with_the_methods'_highest_and_lowest_ionisation_energies": [1.4e-15, 1.6e-15]}, "kT = 3 eV": {"value": 7.1e-15, "with_the_methods'_highest_and_lowest_ionisation_energies": [6.7e-15, 7.1e-15]}, "kT = 5 eV": {"value": 2.9e-14, "with_the_methods'_highest_and_lowest_ionisation_energies": [2.8e-14, 2.9e-14]}, "kT = 10 eV": {"value": 1.1e-13, "with_the_methods'_highest_and_lowest_ionisation_energies": [1.1e-13, 1.1e-13]}}, "on_G₀W₀'s_levels": {"G₀W₀_levels_[binding_eV,kinetic_eV,electrons,make-up]": [[6.7, 19.2, 1, "64% Nb 5s, 23% Nb 4d"], [6.8, 41.9, 1, "78% Nb 4d"], [7.1, 42.7, 2, "96% Nb 4d"], [10.6, 52.9, 3, "59% O 2p"], [10.8, 51.5, 1, "51% O 2p"], [13.4, 34.1, 4, "46% C 2p, 34% H 1s"], [14.1, 42.8, 2, "53% C 2p, 32% O 2p"], [15.6, 40.5, 2, "41% C 2p, 33% O 2p"], [16.1, 31.0, 2, "55% C 2p, 22% H 1s"], [20.1, 41.1, 2, "32% H 1s, 31% C 2s"], [23.8, 42.1, 2, "50% C 2s, 26% H 1s"], [29.7, 70.1, 2, "60% O 2s"], [37.8, 45.9, 2, "100% Nb 4p"], [39.2, 45.0, 1, "94% Nb 4p"], [41.1, 44.9, 3, "98% Nb 4p", "DFT's"], [64.2, 31.1, 1, "99% Nb 4s", "DFT's"], [66.0, 30.8, 1, "99% Nb 4s", "DFT's"], [279.9, 435.5, 4, "99% C 1s", "DFT's"], [522.5, 793.8, 2, "100% O 1s", "DFT's"]], "BEB_cross_section_Å²": {"8 eV": 0.704, "10 eV": 1.92, "12 eV": 3.16, "15 eV": 5.04, "20 eV": 8.08, "30 eV": 11.9, "50 eV": 14.7, "70 eV": 15.1, "100 eV": 14.4, "200 eV": 11.3, "500 eV": 6.59, "1000 eV": 3.98}, "its_peak": {"eV": 67, "Å²": 15.1}, "BEB_rate_coefficient_for_Maxwellian_electrons_m³_per_s": {"kT = 2 eV": 2e-15, "kT = 3 eV": 9.3e-15, "kT = 5 eV": 3.7e-14, "kT = 10 eV": 1.4e-13}, "agreement": "Its first level, at 6.66 eV, is 4% above ωB97M-V's vertical ionisation energy. Its peak is 17% above that on Hartree–Fock's levels, and its rate at kT = 3 eV is 30% above theirs."}, "in_ωB97M-V": {"dipole_moment_D": 0.82, "mean_polarisability_Å³": 17.6}, "atoms_in_ωB97X-D3(BJ)_Å": "Nb 0.000 0.000 0.000; C -0.383 1.727 -3.582; C 0.501 0.695 -2.904; O -0.213 0.024 -1.882; H -0.701 2.488 -2.865; H -1.275 1.249 -3.993; H 0.156 2.220 -4.396; H 1.397 1.179 -2.490; H 0.839 -0.053 -3.630", "run_times": ["ωB97X-D3(BJ) relaxations of a neutral species, with its vibrations, and its single points in four functionals and with spin–orbit coupling, and its ions at that structure, its Hartree–Fock orbitals and its dipole in small fields, in PySCF (9 atoms): 1,482 s on 4 vCPUs (AMD EPYC).", "ωB97X-D3(BJ) single points of a neutral and its cation, with the neutral's Hartree–Fock orbitals and G0W0 levels, in PySCF (9 atoms): 54 s on 4 vCPUs (AMD EPYC)."]}